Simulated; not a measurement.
{"material": "Ge/AlAs₀.₉₃₇₅Sb₀.₀₆₂₅ on Ge(110)", "family": "junctions between semiconductors of different families", "design": {"substrate": "Ge", "face": "110", "first": "Ge", "second": "AlAs0.9375Sb0.0625"}, "junction": "Ge/AlAs₀.₉₃₇₅Sb₀.₀₆₂₅ on Ge(110)", "substrate": "Ge", "face": "110", "method": "VASP. Each layer is strained to the substrate's lattice and relaxed in r²SCAN+rVV10. Its band edges are HSE06's, plus the shift that spin–orbit coupling gives the valence edge in r²SCAN. A superlattice of the two, relaxed in r²SCAN, lines them up. An alloy's conduction edge is the centre of its lowest unfolded valley. Its valence edge comes from the centre of its cell's three top levels, split again by the standard three-band formula, with its parents' calculated splitting under this strain and the cell's own strength of spin–orbit coupling.", "check_against_measurements": {"summary": "Against 14 measured junctions between families, the barrier for holes missed by 0.38 eV on average and by up to 0.75. Ten have germanium or its tin alloy as one side, six of them from one laboratory, and all ten steps came out too large in size. Only two join a III–V to a II–VI, and both came out about 0.2 eV too small. The other two, with silicon and copper chloride, came out 0.6 eV too small, and silicon-rich layers were left out of these rules after that was seen. Ten were measured on (001), where the offset depends on the interface's make-up, and all were calculated on (110). Barriers for electrons missed by 0.34 on average, their changes were no better than predicting none, and the gaps weren't scored.", "properties": {"barrier for holes": {"bar": "missed, with values 0.38 eV off on average against a bar of 0.34, though its error in a change is 0.17 where predicting no change has 0.49", "least_change_taken_as_resolved": "0.65 eV"}}, "failed": {"barrier for electrons": "an error in a change of 0.34 eV, against a bar of 0.17 and 0.33 for predicting no change"}}, "limits": "The atoms are at rest and the interfaces abrupt. Each layer is taken as coherent and uniform, whether or not it could be grown so. This method's gaps are mostly too small, by up to about 0.3 eV in cubic III–V compounds, 0.5 in cubic II–VI ones and 0.9 in ZnO, so it can close a narrow gap that is really open. Real interfaces between families mix and dope each other, which is left out. Against the centre of the top levels in cells of 256 atoms, in r²SCAN without spin–orbit coupling, an alloy's valence edge was mostly within 0.04 eV, but up to 0.12 too low in alloys of very unlike anions, whose highest, partly localised level lay up to 0.18 above it. The small cell also mixes the valleys, so the conduction edge can lie 0.3 eV above the cell's lowest level, and is then uncertain by about 0.1.", "definition": "A barrier is the step in energy that a carrier meets in passing from the first layer into the second, as the mean of the superlattice's two interfaces. For electrons it is the second layer's conduction edge less the first's, and for holes the first layer's valence edge less the second's.", "barriers_eV": {"HSE06": {"electrons": -0.033, "holes": 1.083}, "HSE06 with spin–orbit coupling": {"electrons": -0.033, "holes": 1.08}}, "alignment_as_calculated": "of type II, with electrons in the second layer and holes in the first, whose edges lie 0.68 eV apart, though its smaller barrier is near enough to zero for the method's error to change the type", "first_layer": {"material": "Ge", "cell": "four atoms", "unstrained_a_by_Vegards_law_A": 5.65, "mean_strain_in_plane_percent": 0.0, "strain_along_growth_axis_percent": -0.0, "mean_tensile_stress_in_plane_GPa": -0.1, "mean_bond_lengths_A": {"Ge–Ge": 2.447}, "band_gap_eV": {"HSE06": 0.812, "HSE06 with spin–orbit coupling": 0.716}, "HSE06_valleys_above_conduction_edge_eV": {"L": [-0.0, -0.0, 0.0, 0.0], "Γ": [0.09], "Δ": [0.24, 0.24, 0.24], "X": [0.44, 0.44, 0.44]}, "r2SCAN_splitting_of_top_two_valence_bands_eV": 0.0, "structure_before_relaxing": {"cell_A": [[3.995, 0.0, 0.0], [0.0, 5.65, 0.0], [0.0, 0.0, 3.995]], "symbols": ["Ge", "Ge", "Ge", "Ge"], "positions_A": [[0.0, 0.0, 0.999], [0.0, 1.412, 2.996], [1.998, 2.825, 2.996], [1.998, 4.238, 0.999]]}, "structure_after_relaxing": {"cell_A": [[3.995, 0.0, 0.0], [0.0, 5.65, 0.0], [0.0, 0.0, 3.995]], "symbols": ["Ge", "Ge", "Ge", "Ge"], "positions_A": [[0.0, 0.0, 0.999], [0.0, 1.412, 2.996], [1.998, 2.825, 2.996], [1.998, 4.238, 0.999]]}}, "second_layer": {"material": "AlAs0.9375Sb0.0625", "cell": "one special quasirandom structure of 32 atoms", "unstrained_a_by_Vegards_law_A": 5.697, "mean_strain_in_plane_percent": -0.82, "strain_along_growth_axis_percent": 0.53, "mean_tensile_stress_in_plane_GPa": -1.3, "mean_bond_lengths_A": {"Al–As": 2.45, "Al–Sb": 2.587}, "band_gap_eV": {"HSE06": 1.862, "HSE06 with spin–orbit coupling": 1.763}, "HSE06_valleys_above_conduction_edge_eV": {"X": [0.05, 0.05, 0.0], "Δ": [0.19, 0.19, 0.14], "L": [0.89, 0.89, 0.77, 0.77], "Γ": [0.84]}, "splitting_of_top_two_valence_bands_from_its_parents_under_this_strain_eV": 0.067, "small_cells_own_highest_level_above_the_valence_edge_eV": 0.004, "structure_before_relaxing": {"cell_A": [[7.99, 0.0, 0.0], [0.0, 11.3, 0.0], [0.0, 0.0, 8.097]], "symbols": ["Al", "As", "Al", "As", "Al", "As", "Al", "As", "Al", "As", "Al", "As", "Al", "As", "Al", "As", "Al", "As", "Al", "As", "Al", "As", "Al", "As", "Al", "As", "Al", "As", "Al", "As", "Al", "Sb"], "positions_A": [[0.0, 0.0, 1.012], [0.0, 1.412, 3.036], [1.998, 2.825, 3.036], [1.998, 4.238, 1.012], [0.0, 0.0, 5.061], [0.0, 1.412, 7.085], [1.998, 2.825, 7.085], [1.998, 4.238, 5.061], [0.0, 5.65, 1.012], [0.0, 7.062, 3.036], [1.998, 8.475, 3.036], [1.998, 9.888, 1.012], [0.0, 5.65, 5.061], [0.0, 7.062, 7.085], [1.998, 8.475, 7.085], [1.998, 9.888, 5.061], [3.995, 0.0, 1.012], [3.995, 1.412, 3.036], [5.993, 2.825, 3.036], [5.993, 4.238, 1.012], [3.995, 0.0, 5.061], [3.995, 1.412, 7.085], [5.993, 2.825, 7.085], [5.993, 4.238, 5.061], [3.995, 5.65, 1.012], [3.995, 7.062, 3.036], [5.993, 8.475, 3.036], [5.993, 9.888, 1.012], [3.995, 5.65, 5.061], [3.995, 7.062, 7.085], [5.993, 8.475, 7.085], [5.993, 9.888, 5.061]]}, "structure_after_relaxing": {"cell_A": [[7.99, 0.0, 0.0], [0.0, 11.3, 0.0], [0.0, 0.0, 8.1]], "symbols": ["Al", "As", "Al", "As", "Al", "As", "Al", "As", "Al", "As", "Al", "As", "Al", "As", "Al", "As", "Al", "As", "Al", "As", "Al", "As", "Al", "As", "Al", "As", "Al", "As", "Al", "As", "Al", "Sb"], "positions_A": [[0.006, 0.006, 1.012], [0.015, 1.436, 3.017], [1.998, 2.856, 3.023], [1.998, 4.231, 1.012], [0.097, 0.092, 5.062], [0.015, 1.436, 7.107], [1.998, 2.856, 7.102], [1.998, 4.233, 5.062], [0.015, 5.63, 1.012], [0.021, 7.028, 3.022], [1.998, 8.48, 3.032], [1.998, 9.882, 1.012], [0.0, 5.651, 5.062], [0.021, 7.028, 7.103], [1.998, 8.48, 7.092], [1.998, 9.877, 5.062], [3.989, 0.006, 1.012], [3.98, 1.436, 3.017], [5.993, 2.835, 3.037], [5.993, 4.231, 1.012], [3.898, 0.092, 5.062], [3.98, 1.436, 7.107], [5.993, 2.835, 7.087], [5.993, 4.232, 5.062], [3.98, 5.63, 1.012], [3.974, 7.028, 3.022], [5.993, 8.395, 2.939], [5.993, 9.889, 1.012], [3.995, 5.651, 5.062], [3.974, 7.028, 7.103], [5.993, 8.395, 7.185], [5.993, 9.88, 5.062]]}}, "superlattice_before_relaxing": {"cell_A": [[7.99, 0.0, 0.0], [0.0, 11.3, 0.0], [0.0, 0.0, 32.18]], "symbols": ["Ge", "Ge", "Ge", "Ge", "Ge", "Ge", "Ge", "Ge", "Ge", "Ge", "Ge", "Ge", "Ge", "Ge", "Ge", "Ge", "Ge", "Ge", "Ge", "Ge", "Ge", "Ge", "Ge", "Ge", "Ge", "Ge", "Ge", "Ge", "Ge", "Ge", "Ge", "Ge", "Ge", "Ge", "Ge", "Ge", "Ge", "Ge", "Ge", "Ge", "Ge", "Ge", "Ge", "Ge", "Ge", "Ge", "Ge", "Ge", "Ge", "Ge", "Ge", "Ge", "Ge", "Ge", "Ge", "Ge", "Ge", "Ge", "Ge", "Ge", "Ge", "Ge", "Ge", "Ge", "Al", "As", "Al", "As", "Al", "As", "Al", "As", "Al", "As", "Al", "As", "Al", "As", "Al", "As", "Al", "As", "Al", "As", "Al", "As", "Al", "As", "Al", "As", "Al", "As", "Al", "As", "Al", "Sb", "Al", "As", "Al", "As", "Al", "As", "Al", "As", "Al", "As", "Al", "As", "Al", "As", "Al", "As", "Al", "As", "Al", "As", "Al", "As", "Al", "As", "Al", "As", "Al", "As", "Al", "As", "Al", "Sb"], "positions_A": [[7.99, 0.0, 0.999], [7.99, 1.412, 2.996], [1.998, 2.825, 2.996], [1.998, 4.238, 0.999], [7.99, 0.0, 4.994], [7.99, 1.412, 6.992], [1.998, 2.825, 6.992], [1.998, 4.238, 4.994], [7.99, 0.0, 8.989], [7.99, 1.412, 10.987], [1.998, 2.825, 10.987], [1.998, 4.238, 8.989], [7.99, 0.0, 12.984], [7.99, 1.412, 14.982], [1.998, 2.825, 14.982], [1.998, 4.238, 12.984], [7.99, 5.65, 0.999], [7.99, 7.062, 2.996], [1.998, 8.475, 2.996], [1.998, 9.888, 0.999], [7.99, 5.65, 4.994], [7.99, 7.062, 6.992], [1.998, 8.475, 6.992], [1.998, 9.888, 4.994], [7.99, 5.65, 8.989], [7.99, 7.062, 10.987], [1.998, 8.475, 10.987], [1.998, 9.888, 8.989], [7.99, 5.65, 12.984], [7.99, 7.062, 14.982], [1.998, 8.475, 14.982], [1.998, 9.888, 12.984], [3.995, 0.0, 0.999], [3.995, 1.412, 2.996], [5.993, 2.825, 2.996], [5.993, 4.238, 0.999], [3.995, 0.0, 4.994], [3.995, 1.412, 6.992], [5.993, 2.825, 6.992], [5.993, 4.238, 4.994], [3.995, 0.0, 8.989], [3.995, 1.412, 10.987], [5.993, 2.825, 10.987], [5.993, 4.238, 8.989], [3.995, 0.0, 12.984], [3.995, 1.412, 14.982], [5.993, 2.825, 14.982], [5.993, 4.238, 12.984], [3.995, 5.65, 0.999], [3.995, 7.062, 2.996], [5.993, 8.475, 2.996], [5.993, 9.888, 0.999], [3.995, 5.65, 4.994], [3.995, 7.062, 6.992], [5.993, 8.475, 6.992], [5.993, 9.888, 4.994], [3.995, 5.65, 8.989], [3.995, 7.062, 10.987], [5.993, 8.475, 10.987], [5.993, 9.888, 8.989], [3.995, 5.65, 12.984], [3.995, 7.062, 14.982], [5.993, 8.475, 14.982], [5.993, 9.888, 12.984], [0.006, 0.006, 16.993], [0.015, 1.436, 18.998], [1.998, 2.856, 19.003], [1.998, 4.231, 16.993], [0.097, 0.092, 21.043], [0.015, 1.436, 23.088], [1.998, 2.856, 23.082], [1.998, 4.233, 21.043], [0.015, 5.63, 16.993], [0.021, 7.028, 19.003], [1.998, 8.48, 19.013], [1.998, 9.882, 16.993], [0.0, 5.651, 21.043], [0.021, 7.028, 23.083], [1.998, 8.48, 23.073], [1.998, 9.877, 21.043], [3.989, 0.006, 16.993], [3.98, 1.436, 18.998], [5.993, 2.835, 19.018], [5.993, 4.231, 16.993], [3.898, 0.092, 21.043], [3.98, 1.436, 23.088], [5.993, 2.835, 23.068], [5.993, 4.232, 21.043], [3.98, 5.63, 16.993], [3.974, 7.028, 19.003], [5.993, 8.395, 18.92], [5.993, 9.889, 16.993], [3.995, 5.651, 21.043], [3.974, 7.028, 23.083], [5.993, 8.395, 23.166], [5.993, 9.88, 21.043], [0.006, 0.006, 25.093], [0.015, 1.436, 27.097], [1.998, 2.856, 27.103], [1.998, 4.231, 25.093], [0.097, 0.092, 29.142], [0.015, 1.436, 31.188], [1.998, 2.856, 31.182], [1.998, 4.233, 29.142], [0.015, 5.63, 25.093], [0.021, 7.028, 27.102], [1.998, 8.48, 27.112], [1.998, 9.882, 25.093], [0.0, 5.651, 29.142], [0.021, 7.028, 31.183], [1.998, 8.48, 31.173], [1.998, 9.877, 29.142], [3.989, 0.006, 25.093], [3.98, 1.436, 27.097], [5.993, 2.835, 27.117], [5.993, 4.231, 25.093], [3.898, 0.092, 29.142], [3.98, 1.436, 31.188], [5.993, 2.835, 31.168], [5.993, 4.232, 29.142], [3.98, 5.63, 25.093], [3.974, 7.028, 27.102], [5.993, 8.395, 27.019], [5.993, 9.889, 25.093], [3.995, 5.651, 29.142], [3.974, 7.028, 31.183], [5.993, 8.395, 31.266], [5.993, 9.88, 29.142]]}, "superlattice_after_relaxing": {"cell_A": [[7.99, 0.0, 0.0], [0.0, 11.3, 0.0], [0.0, 0.0, 32.18]], "symbols": ["Ge", "Ge", "Ge", "Ge", "Ge", "Ge", "Ge", "Ge", "Ge", "Ge", "Ge", "Ge", "Ge", "Ge", "Ge", "Ge", "Ge", "Ge", "Ge", "Ge", "Ge", "Ge", "Ge", "Ge", "Ge", "Ge", "Ge", "Ge", "Ge", "Ge", "Ge", "Ge", "Ge", "Ge", "Ge", "Ge", "Ge", "Ge", "Ge", "Ge", "Ge", "Ge", "Ge", "Ge", "Ge", "Ge", "Ge", "Ge", "Ge", "Ge", "Ge", "Ge", "Ge", "Ge", "Ge", "Ge", "Ge", "Ge", "Ge", "Ge", "Ge", "Ge", "Ge", "Ge", "Al", "As", "Al", "As", "Al", "As", "Al", "As", "Al", "As", "Al", "As", "Al", "As", "Al", "As", "Al", "As", "Al", "As", "Al", "As", "Al", "As", "Al", "As", "Al", "As", "Al", "As", "Al", "Sb", "Al", "As", "Al", "As", "Al", "As", "Al", "As", "Al", "As", "Al", "As", "Al", "As", "Al", "As", "Al", "As", "Al", "As", "Al", "As", "Al", "As", "Al", "As", "Al", "As", "Al", "As", "Al", "Sb"], "positions_A": [[7.992, 0.024, 1.027], [7.987, 1.504, 2.984], [1.998, 2.91, 3.009], [1.998, 4.262, 0.985], [7.989, 0.084, 4.986], [7.991, 1.497, 6.987], [1.998, 2.911, 7.003], [1.998, 4.319, 5.004], [7.99, 0.084, 8.987], [7.991, 1.497, 10.985], [1.998, 2.91, 11.003], [1.998, 4.32, 9.002], [7.989, 0.097, 12.987], [7.987, 1.426, 15.037], [1.998, 2.828, 14.937], [1.998, 4.331, 13.0], [7.997, 5.662, 1.054], [7.988, 7.168, 2.989], [1.998, 8.579, 2.994], [1.998, 9.913, 0.943], [7.991, 5.735, 4.982], [7.991, 7.143, 6.987], [1.998, 8.558, 7.0], [1.998, 9.972, 5.001], [7.991, 5.732, 8.987], [7.991, 7.143, 10.986], [1.998, 8.558, 11.006], [1.998, 9.969, 9.002], [7.992, 5.747, 12.991], [7.986, 7.09, 15.031], [1.998, 8.496, 14.953], [1.998, 9.985, 13.004], [3.993, 0.024, 1.027], [3.998, 1.504, 2.984], [5.993, 2.922, 2.993], [5.993, 4.261, 0.949], [3.996, 0.084, 4.986], [3.994, 1.497, 6.987], [5.993, 2.91, 6.999], [5.993, 4.321, 4.998], [3.995, 0.084, 8.987], [3.994, 1.497, 10.985], [5.993, 2.91, 11.007], [5.993, 4.32, 9.002], [3.996, 0.097, 12.987], [3.998, 1.426, 15.037], [5.993, 2.841, 14.955], [5.993, 4.333, 13.007], [3.988, 5.662, 1.054], [3.998, 7.168, 2.989], [5.993, 8.586, 3.028], [5.993, 9.91, 0.984], [3.994, 5.735, 4.982], [3.995, 7.143, 6.987], [5.993, 8.556, 7.011], [5.993, 9.973, 5.026], [3.994, 5.732, 8.987], [3.995, 7.143, 10.986], [5.993, 8.556, 10.997], [5.993, 9.97, 9.003], [3.994, 5.747, 12.991], [3.999, 7.09, 15.031], [5.993, 8.503, 14.919], [5.993, 9.986, 12.981], [0.002, -0.042, 17.015], [0.019, 1.364, 19.031], [1.998, 2.783, 19.001], [1.998, 4.183, 16.989], [0.098, 0.014, 21.059], [0.014, 1.359, 23.096], [1.998, 2.776, 23.075], [1.998, 4.157, 21.042], [0.006, 5.599, 16.988], [0.024, 6.939, 19.033], [1.998, 8.388, 19.027], [1.998, 9.829, 17.035], [-0.0, 5.57, 21.063], [0.02, 6.955, 23.09], [1.998, 8.403, 23.067], [1.998, 9.801, 21.044], [3.993, -0.042, 17.015], [3.976, 1.364, 19.031], [5.993, 2.748, 19.035], [5.993, 4.18, 17.03], [3.898, 0.014, 21.059], [3.981, 1.359, 23.096], [5.993, 2.756, 23.064], [5.993, 4.157, 21.048], [3.989, 5.599, 16.988], [3.971, 6.939, 19.033], [5.993, 8.291, 18.899], [5.993, 9.824, 16.992], [3.995, 5.57, 21.063], [3.975, 6.955, 23.09], [5.993, 8.323, 23.147], [5.993, 9.802, 21.012], [0.006, -0.073, 25.09], [0.014, 1.357, 27.089], [1.998, 2.774, 27.077], [1.998, 4.156, 25.077], [0.098, 0.004, 29.127], [0.018, 1.395, 31.148], [1.998, 2.832, 31.176], [1.998, 4.152, 29.103], [0.014, 5.554, 25.091], [0.02, 6.954, 27.096], [1.998, 8.401, 27.084], [1.998, 9.807, 25.076], [-0.0, 5.562, 29.124], [0.02, 6.973, 31.149], [1.998, 8.439, 31.152], [1.998, 9.795, 29.1], [3.989, -0.073, 25.09], [3.981, 1.357, 27.089], [5.993, 2.754, 27.089], [5.993, 4.157, 25.077], [3.897, 0.004, 29.127], [3.977, 1.395, 31.148], [5.993, 2.798, 31.145], [5.993, 4.152, 29.097], [3.981, 5.554, 25.091], [3.976, 6.954, 27.096], [5.993, 8.321, 27.002], [5.993, 9.812, 25.075], [3.995, 5.562, 29.124], [3.975, 6.973, 31.149], [5.993, 8.341, 31.282], [5.993, 9.796, 29.132]]}, "run_times": ["r²SCAN+rVV10 relaxation of a strained layer in VASP, 2 runs (4 to 32 atoms): 65 to 815 s each on 16 vCPUs (Intel Xeon).", "r²SCAN and HSE06 levels of a strained layer in VASP, 2 runs (4 to 32 atoms): 246 to 535 s each on 16 vCPUs (Intel Xeon).", "r²SCAN levels of a strained layer, without and with spin–orbit coupling, in VASP, 2 runs (4 to 32 atoms): 62 to 348 s each on 16 vCPUs (AMD EPYC, Intel Xeon).", "r²SCAN relaxation of the superlattice in VASP (128 atoms): 2,202 s on 60 vCPUs (Intel Xeon)."]}